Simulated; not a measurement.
{"formula": "C2H20CdN6O12S2", "space_group": "P-1", "property": "effective masses", "method": {"name": "r²SCAN+rVV10 without spin–orbit coupling or phonons, as the bare bands' conductivity masses, averaged over each edge's carriers at 300 K", "program": "The DFT code and BoltzTraP2 26.3.1"}, "notes": ["A carrier's mass is the harmonic mean over directions.", "The distance to the next band is the least at one k-point, among the states within 0.1 eV of the edge.", "Values are capped at 50 mₑ. A heavier mass is only rough, and the interpolation's noise can make it far too light.", "Coordinates of k are in the reciprocal axes of the conventional cell.", "The remaining notes are on the crystal's structure and ground state.", "In a crystal of molecules, the gap in r²SCAN+rVV10 was typically 35 to 45% narrower than by G₀W₀ in our tests."], "caution": "Some of these results are doubtful; see the notes after them.", "structure": {"cell": {"a": 6.304, "b": 6.446, "c": 9.748, "alpha": 89.82, "beta": 97.56, "gamma": 110.19}, "sites": [["Cd", "1a", 0, 0, 0], ["C", "2i", 0.2228, 0.8421, 0.4893], ["O", "2i", 0.0386, 0.3276, 0.1064], ["O", "2i", 0.1501, 0.1529, 0.8086], ["O", "2i", 0.3244, 0.3905, 0.6327], ["O", "2i", 0.3251, 0.5488, 0.8581], ["O", "2i", 0.345, 0.0496, 0.132], ["O", "2i", 0.4393, 0.6741, 0.1672], ["N", "2i", 0.1946, 0.8202, 0.6221], ["N", "2i", 0.2444, 0.0333, 0.4309], ["N", "2i", 0.2242, 0.6682, 0.4158], ["H", "2i", 0.0814, 0.6091, 0.8905], ["H", "2i", 0.1849, 0.4506, 0.1153], ["H", "2i", 0.1608, 0.9357, 0.6774], ["H", "2i", 0.1876, 0.6768, 0.6664], ["H", "2i", 0.2676, 0.1681, 0.4928], ["H", "2i", 0.2659, 0.0491, 0.3295], ["H", "2i", 0.2449, 0.5429, 0.4726], ["H", "2i", 0.2959, 0.693, 0.3269], ["H", "2i", 0.4078, 0.9295, 0.135], ["H", "2i", 0.4698, 0.1924, 0.1295], ["S", "2i", 0.34, 0.3564, 0.7827]], "relaxed_in": "r²SCAN+rVV10", "starting_structure": "a measured one from the Crystallography Open Database"}, "values": {"electron_mass_mₑ": 0.74, "electron_masses_by_direction_mₑ": {"at 12° from the normal to the ac plane": 0.6, "at 16° from a": 0.66, "at 16° from the normal to the ab plane": 1.1}, "electron_density_of_states_mass_mₑ": 0.74, "effective_density_of_conduction_states_at_300_K_per_cm3": 1.6e+19, "conduction_bottom_at": "Γ", "distance_to_the_next_conduction_band_eV": 0.94, "hole_mass_mₑ": 6.4, "hole_masses_by_direction_mₑ": {"at 20° from the normal to the bc plane": 2.7, "at 18° from b": 12, "normal to the ab plane": "over 50"}, "hole_density_of_states_mass_mₑ": 9.1, "effective_density_of_valence_states_at_300_K_per_cm3": 6.9e+20, "valence_top_at": "near k = (0.1, 0.35, −0.08)", "distance_to_the_next_valence_band_eV": 0.01}, "ground_state": {"method": "r²SCAN+rVV10", "program": "dft", "energy_above_hull_meV_per_atom": 40, "magnetic_order": "none"}, "notes_on_the_results": {"notes": ["Holes, whose edge lies at a point near k = (0.1, 0.35, −0.08): 2.66 mₑ at 20° from the normal to the bc plane, 11.6 at 18° from b and 110 normal to the ab plane, with a harmonic mean of 6.37. Their density-of-states mass, with all bands and valleys, is 9.12 mₑ. At the edge's own wavevector, the next band lies 0.18 eV lower. Among the states within 0.1 eV of the edge, that vertical distance falls to about 0.01 eV.", "The remaining notes are on the crystal's structure and ground state.", "Learned potentials relaxed some other structures of this formula and put them higher, and DFT didn't calculate them, so one may still be lower."], "on_the_method": {"known_error": "We have no test on crystals of molecules or on bands as narrow as its holes', whose masses depend strongly on the functional, and whose real carriers often hop as small polarons."}}, "run_times": {"this_property": ["r²SCAN+rVV10 single point with band energies, 6 runs (43 atoms, 32 k-points): from 8 s (bands at 1 k-point) to 42 s (bands at 320 k-points) on 16 vCPUs (AMD EPYC), summing to 2.1 min.", "BoltzTraP2, band interpolation and Boltzmann transport (43 atoms, 8 bands, 612 irreducible k-points): 10 s on 4 vCPUs (AMD EPYC).", "Together these used 34 vCPU-minutes."]}}